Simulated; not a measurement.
{"formula": "RhSbSe", "space_group": "P2_13", "property": "self-trapping of a carrier as a small polaron", "of": {"carrier": "hole"}, "method": {"name": "r²SCAN supercell at one k-point, searched from several distortions in PBEsol, with the carrier's self-interaction avoided by taking its energy from an orbital of the distorted, neutral cell and its forces from a run with a twentieth of it", "program": "VASP 6.6.1, with our DFT code for the permittivities", "known_error": "In 34 cases in oxides and halides, of which only three were free holes, it agreed with measurement on whether a carrier traps itself."}, "notes": ["A starting distortion around a single atom was calculated for Rh, Se and Sb. Much of the valence-band top lies on Rh.", "The values leave out spin–orbit coupling."], "caution": "The crystal's structure or ground state is in some doubt; see the notes after the results.", "values": {"trapping_energy_eV": 0.0}, "structure": {"cell": {"a": 6.224}, "sites": [["Rh", "4a", 0.2539, 0.2539, 0.2539], ["Sb", "4a", 0.6271, 0.6271, 0.6271], ["Se", "4a", 0.8713, 0.8713, 0.8713]], "relaxed_in": "r²SCAN", "starting_structure": "a calculated one from the Materials Project"}, "ground_state": {"method": "r²SCAN", "program": "our DFT code", "energy_above_hull_meV_per_atom": 0, "magnetic_order": "none"}, "notes_on_the_results": {"notes": ["The supercell has 48 atoms, and its images lie 10.8 Å apart. In that cell, at one mean-value k-point, away from Γ, VASP relaxed four starting distortions with PBEsol, in which none bound the hole, and then the likeliest of them with r²SCAN. In r²SCAN, at that k-point, the undistorted cell's highest filled orbital is 51% on Rh, 27% on Se and 21% on Sb, counting only what lies within spheres about the atoms.", "No self-trapped hole was found. From the likeliest starting structure it spread too far to count as localised in both functionals, even when the forces that it exerts on the atoms were artificially increased. So the trapping energy is given as 0. A large polaron, wider than the cell, isn't ruled out.", "The remaining notes are on the crystal's structure and ground state.", "Without spin–orbit coupling, a narrow gap in r²SCAN of a compound of Sb, Te, Hg or Tl can be too wide as well as too narrow."]}, "run_times": {"this_property": ["Our DFT code, r²SCAN DFPT Γ-point phonons, permittivity and Born charges with their ground state (12 atoms, 5×5×5 k-mesh, further k-points of its own for the field's response): 73 s on 16 vCPUs (AMD EPYC)."]}}